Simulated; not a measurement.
{"formula": "ZnInF3", "space_group": "Pm-3m", "property": "refractive index and optical absorption", "method": {"name": "r²SCAN by independent particles, moved to HSE06's gap, without excitons, local fields, phonons or spin–orbit coupling", "program": "dft", "known_error": "In our tests on 54 crystals with direct gaps over 1.2 eV, it missed the refractive index measured below the gap by 3% on average, while Abbe numbers were about a quarter too high, and absorption near the edge was often only half the measured."}, "notes": ["The onsets share the error of HSE06's gap. In our tests on 31 oxides and halides of Zn, Cd, Ga, In, Ge, Sn or Sb, HSE06's gap was nearly always narrower than the measured one, by 0.55 eV on average.", "The remaining notes are on the crystal's structure and ground state.", "The gap of a halide in r²SCAN is typically 25 to 35% too narrow, by our tests."], "structure": {"cell": {"a": 4.116}, "sites": [["Zn", "1a", 0, 0, 0], ["In", "1b", 0.5, 0.5, 0.5], ["F", "3d", 0.5, 0, 0]], "relaxed_in": "r²SCAN", "starting_structure": "a calculated one from the Alexandria database"}, "values": {"refractive_index_at_long_wavelengths": 1.93, "electronic_permittivity": 3.73, "refractive_index_at_589_nm": 2.01, "abbe_number": 16, "onset_of_direct_absorption_at_1_per_μm_eV": 3.95, "onset_above_band_gap_eV": 0.36, "onset_of_direct_absorption_at_10_per_μm_eV": 4.01, "direct_absorption_at_589_nm_per_μm": 0, "efficiency_of_an_ideal_solar_cell_0.5_μm_thick_by_direct_absorption_percent": 0.0}, "ground_state": {"method": "r²SCAN", "program": "dft", "energy_above_hull_meV_per_atom": 68, "magnetic_order": "none"}, "notes_on_the_results": {"notes": ["Every transition is moved up by 0.67 eV, which makes the least direct gap 3.95 eV, as in HSE06. The band gap in HSE06 is 3.59 eV, and without phonons nothing is absorbed between the two.", "The transition across r²SCAN's least direct gap, at X, is allowed: its Kane energy 2|p|²/m is 3.80 eV, as a mean over polarisations.", "Up to 11 eV, the mean ε₂, smoothed by 0.1 eV, has peaks of 5.8 at 5.3 eV and 5.7 at 7.5 eV."]}, "run_times": {"this_property": ["HSE06 single point (5 atoms, 128 k-points): 6 s on 16 vCPUs (AMD EPYC).", "r²SCAN single point with independent-particle optics (5 atoms, 256 k-points, 39 bands, k·p interpolation between the k-points): 12 s on 4 vCPUs (AMD EPYC).", "r²SCAN single point with independent-particle optics (5 atoms, 256 k-points, 1 k-point for the optics, 9 empty bands): 5 s on 4 vCPUs (AMD EPYC).", "Together these used 2.7 vCPU-minutes."]}}